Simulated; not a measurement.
{"formula": "Ba6AsP3", "space_group": "R3", "property": "Bader charges", "method": {"name": "r²SCAN+rVV10, with Bader's analysis of the density", "program": "our DFT code", "known_error": "In our tests on over 100 crystals, our DFT code's and VASP's mean charges of an element differed by 0.01 e in the median, and by about 0.3 e at most, in perchlorates, where our DFT code's match a calculation with all the electrons."}, "notes": ["A Bader charge is not an oxidation state: in a salt it's usually smaller, and in an alloy it also counts how the atoms share the space.", "Our own script averages the atoms' charges, and gives any maximum of the density on a bond between two like atoms of a non-metal or metalloid to those atoms."], "caution": "The crystal's structure or ground state is in some doubt; see the notes after the results.", "values": {"mean_charges_e": {"Ba": 1.29, "As": -1.92, "P": -1.95}, "mean_basin_volumes_Å3": {"Ba": 34.4, "As": 55.8, "P": 50.6}}, "structure": {"cell": {"a": 8.194, "c": 21.343}, "sites": [["Ba", "9b", 0.0035, 0.7058, 0], ["Ba", "9b", 0.0102, 0.2955, 0.5011], ["As", "3a", 0, 0, 0.1093], ["P", "3a", 0, 0, 0.396], ["P", "3a", 0, 0, 0.6068], ["P", "3a", 0, 0, 0.8975]], "relaxed_in": "r²SCAN+rVV10", "starting_structure": "a calculated one from the Alexandria database"}, "ground_state": {"method": "r²SCAN+rVV10", "program": "our DFT code", "energy_above_hull_meV_per_atom": 70, "magnetic_order": "none"}, "notes_on_the_results": {"notes": ["The remaining notes are on the crystal's structure and ground state.", "At its size, the gap in r²SCAN+rVV10 is typically 20 to 40% too narrow, by our tests, and can be under half the real one."]}, "run_times": {"this_property": ["Our DFT code, r²SCAN+rVV10 single point with Bader charges (10 atoms, 98 k-points): 45 s on 4 vCPUs (AMD EPYC)."]}}